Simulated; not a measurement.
{"formula": "GaRhSe3", "space_group": "P2_1/m", "property": "band gap", "method": {"name": "HSE06, without phonons or spin–orbit coupling, but for the values that name the coupling", "program": "dft", "known_error": "In our tests on 13 compounds of Ru, Rh or Os without moments, to which it gave under 2.3 eV, HSE06's gap was always wider than the measured one, by 0.35 eV on average."}, "notes": ["HSE06's band edges were sought on its k-mesh, at points where the ground state's bands lie at or near their edges, and where its own levels pointed to a narrower gap. So a place that symmetry doesn't fix is usually taken from those bands, and is only rough.", "Coordinates of k are in the reciprocal axes of the conventional cell."], "values": {"band_gap_eV": 1.44, "gap_type": "indirect", "valence_top_at": "Γ", "conduction_bottom_at": "near k = (0.5, 0, −0.25)", "least_direct_gap_eV": 1.6, "least_direct_gap_at": "Γ", "band_gap_with_spin_orbit_eV": 1.4}, "structure": {"cell": {"a": 6.33, "b": 3.747, "c": 9.655, "beta": 97.51}, "sites": [["Ga", "2e", 0.0243, 0.25, 0.2504], ["Rh", "2e", 0.4522, 0.25, 0.8309], ["Se", "2e", 0.1442, 0.25, 0.647], ["Se", "2e", 0.398, 0.25, 0.2977], ["Se", "2e", 0.7198, 0.25, 0.052]], "relaxed_in": "r²SCAN+rVV10", "starting_structure": "a calculated one from the Alexandria database"}, "ground_state": {"method": "r²SCAN+rVV10", "program": "dft", "energy_above_hull_meV_per_atom": 68, "band_gap_eV": 0.91, "magnetic_order": "none"}, "notes_on_the_results": {"notes": ["The gap with spin–orbit coupling is HSE06's, less the 0.04 eV that the coupling takes from the gap in r²SCAN on this structure.", "The remaining notes are on the crystal's structure and ground state.", "Another structure of this formula, one from Alexandria in space group Pnma, lies 58 meV per atom below the crystal."]}, "run_times": {"this_property": ["HSE06 single point with band energies (10 atoms, 72 k-points, bands at 11 k-points): 32 s on 16 vCPUs (AMD EPYC).", "r²SCAN single point, 2 runs (10 atoms): 8 s (36 k-points) and 18 s (168 k-points) on 4 vCPUs (AMD EPYC).", "r²SCAN single point with band energies (10 atoms, 100 k-points, bands at 181 k-points): 9 s on 16 vCPUs (AMD EPYC).", "r²SCAN single point with band energies, 2 runs (10 atoms, 100 k-points): 13 s (bands at 11 k-points) and 17 s (bands at 38 k-points) on 4 vCPUs (AMD EPYC).", "r²SCAN+SOC single point with band energies (10 atoms, 72 k-points, with a search for the band edges over many further k-points): 16 s on 16 vCPUs (AMD EPYC).", "Together these used 19 vCPU-minutes.", "Of these, the runs added for a study of the band edges with spin–orbit coupling (methods run: r²SCAN, r²SCAN+SOC) used 10 vCPU-minutes.", "A calculation may also rest on runs that weren't added for it."]}}